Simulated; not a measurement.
{"formula": "V3Sn", "space_group": "Pm-3n", "property": "relaxed structure and ground state", "method": {"name": "BLYP", "program": "dft", "in_general": "The crystal is relaxed with density functional theory in a plane-wave PAW code, using BLYP, a GGA functional, with spin. DFT starts from a learned potential's guess (PET-MAD or PET-OMat) where that lies near the starting structure, and from the starting structure too where the guess goes far. A few collinear magnetic orders are tried wherever a moment survives, and the relaxation keeps the starting symmetry unless such an order lowers it. All this is at 0 K, for perfectly ordered crystals, without zero-point energy, spin–orbit coupling, a Hubbard U or long-range dispersion forces."}, "values": {"volume_Å3_per_atom": 15.85, "density_g_per_cm3": 7.11, "formation_energy_eV_per_atom": 0.076, "band_gap_eV": 0.0, "magnetic_order": "none"}, "structure": {"cell": {"a": 5.024}, "sites": [["V", "6c", 0.25, 0, 0.5], ["Sn", "2a", 0, 0, 0]], "relaxed_in": "BLYP", "starting_structure": "a measured one from the Crystallography Open Database", "before_relaxation": {"space_group": "Pm-3n", "cell": {"a": 4.97}, "sites": [["V", "6c", 0.25, 0, 0.5], ["Sn", "2a", 0, 0, 0]]}}, "measured": ["Measured at an unlisted temperature: a = 4.970 Å (Kanematsu, Transactions of the Japan Institute of Metals, 1986; COD 1540204). The relaxed volume is 3.3% larger."], "notes_on_the_results": {"notes": ["Relaxed V₃Sn: space group Pm-3n, 8 atoms in the primitive cell, 15.85 Å³ per atom, 7.11 g/cm³", "Neighbours: V has 10 V (2 at 2.51 and 8 at 3.08 Å) and 4 Sn at 2.81 Å. Sn has 12 V at 2.81 Å [icosahedron].", "Formation energy: 0.076 eV per atom, from bcc V (space group Im-3m) and grey Sn (space group Fd-3m).", "Magnetism: no moments. No lower state came from starting with parallel or opposed spins.", "Band gap (BLYP): none, so it is a metal. The density of states at the Fermi level, averaged over about 0.1 eV, is 1.85 per eV per atom."]}, "run_times": {"this_calculation": ["BLYP single point, 11 runs: from 3 s (8 atoms, 256 k-points, light settings) to 16 s (16 atoms, 128 k-points, spin-polarised, light settings) on 4 vCPUs (AMD EPYC), summing to 89 s.", "BLYP relaxation (8 atoms, 500 k-points, 5 steps): 11 s on 4 vCPUs (AMD EPYC).", "BLYP single point with band energies (8 atoms, 500 k-points, bands at 100 k-points): 11 s on 4 vCPUs (AMD EPYC).", "Together these used 7.4 vCPU-minutes."]}}